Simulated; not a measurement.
{"step": "Hf(N(CH3)2)4* → Hf(N(CH3)2)3* + N(CH3)2*", "face": "HfSi(210)", "about": "Part of a network of reactions for the thermal atomic layer deposition of HfSi on itself. The slab was cut from the crystal at rev-vdW-DF2's lattice (a = 6.878, b = 3.778, c = 5.234 Å), and is 6.0 Å thick, with its lowest 42% of atoms held and Si outermost. In rev-vdW-DF2 it had the lowest surface energy of 39 endings of 9 low-index faces that aren't polar, each in its smallest cell, at chemical potentials midway between those of the film's equilibria with its two neighbouring solids. In rev-vdW-DF2's tests of this slab with Cl, CO and an adatom, a finer k-mesh than the energies' moved an energy of adsorption by up to 0.004 eV (0.2%), a wider cell (where the site was the same) by 0.009 eV (0.5%), and more held layers by 0.07 eV (4.1%), where the percentages are of those energies' mean size.", "method": "Plane-wave PAW DFT in our DFT code. rev-vdW-DF2 made the structures and vibrations, from starts that learned potentials proposed, and r²SCAN+rVV10, optB88-vdW and RPBE are single points on those structures. optB88-vdW is close kin to rev-vdW-DF2, so their agreement shows little, and RPBE has no dispersion, so it binds large fragments too weakly. A star marks what is adsorbed. Each fragment is alone in its cell on a clean face, where a film that grows is crowded and rough. Energies are electronic, with no zero-point energy unless they say so. The slab is Hf48Si48, with its lowest 40 atoms held, in a cell of 2.14 nm² by 25 Å, with a dipole correction. Its k-mesh is 2×2 shifted for structures and 2×2 shifted for energies, which are extrapolated from a Gaussian smearing of 0.2 eV. Each energy had a search for lower electronic states. rev-vdW-DF2's also tested for a magnet, and the other methods have spin only where it found one. Wavenumbers are with the slab held still, so by the reduced mass the stretch of a bond to one of its atoms is too low, by up to about half where that atom is much the lighter. Reactants and products are each at their lowest found, and apart, from runs that aren't among those timed here. For a metal complex that any cycle doses, a whole silane, H2, O2, O3 and N2O, that is only among the forms in which it lands from the gas. Free molecules and solids were relaxed in rev-vdW-DF2 too, in cells and meshes of their own, and each method has one cutoff for them and the slab. Atoms count as bonded within 1.22 times the sum of their covalent radii plus 0.1 Å, and hollows of different stacking aren't told apart.", "search": "The learned potential PET-MAD began 18 scans and 40 guesses with the bonds half made, and refined the lowest, which it also tried at 24 other places. Another learned potential climbed from 32 copies of the lowest tops. DFT tried 3 of the lowest paths, and a lower one may exist. Moves between sites and conformers are taken to be faster than the step. One calculator jumped between all these structures, which is the likely cause of any warning on its trajectory's energy.", "known_errors": ["Against 15 barriers of small molecules on Ru, Rh, Ir and NiAl, derived from measurements (three are those of functionals that match molecular beams, one of them RPBE), the mean absolute error was 0.41 eV (46% of the mean size) in rev-vdW-DF2, 0.50 (55%) in r²SCAN+rVV10, 0.35 (39%) in optB88-vdW and 0.16 (18%) in RPBE. On average rev-vdW-DF2 put the 7 from the gas 0.56 eV (77%) too low, the 5 splittings on the surface 0.29 eV (31%) too low and the 3 recombinations 0.28 eV (22%) too high. In rev-vdW-DF2, 29 differences between them of over 0.2 eV (0.87 on average) were 58% off, and 86% had the right sign. So rev-vdW-DF2 missed our pass mark (0.2 eV and 25%, with differences under 50% off and 85% right in sign). RPBE met it. Trends between faces are barely tested. No measured case had a halogen, a precursor or a large ligand, or was on Mo or a silicide.", "In all 26 whole reactions that were checked against tabulated enthalpies (of metal halides, carbonyls and RuO₄), all four methods put the way from the gaseous precursor to the film too far uphill, by a mean 1.6 to 1.9 eV a molecule (47% to 57% of the mean size). Their spread doesn't show this error, and how it's shared among the steps is unknown.", "A random 162 steps were searched again on PET-MAD alone, about three times as hard and from another seed. In rev-vdW-DF2 its top was over 0.1 eV lower (about 14% of a typical barrier) in 24, and that much higher in 11. Only 10 of the lower ones were converged saddles that lead to the products, and those were at most 0.5 eV lower.", "As a test of the program alone, VASP made r²SCAN+rVV10 single points on the same structures for 1099 steps of smaller fragments without spin. Its barriers differed from our DFT code's by a mean 0.004 eV (0.6% of their mean size), and by at most 0.03."], "outcome": "The top is a saddle that was converged on DFT's forces, with a negative curvature along its mode. DFT relaxations from its two sides gave the structures before and after it. Those could stop at 0.05 eV/Å, so either may be a shelf and no true minimum.", "top_above_the_reactants_eV": {"r²SCAN+rVV10": 0.48, "RPBE": 0.25}, "top_above_the_free_molecule_eV": {"r²SCAN+rVV10": -2.6, "optB88-vdW": -2.44, "RPBE": 0.45, "signs": "differ, but only by RPBE's"}, "reaction_energy_eV": {"rev-vdW-DF2": -0.46, "r²SCAN+rVV10": -0.4, "optB88-vdW": -0.47, "RPBE": -1.03, "range": "0.63 eV, 107% of their mean size (0.07 eV without RPBE)", "signs": "agree"}, "rates": {"about": "By transition-state theory, at kT/h over the highest in free energy of the top and the two sides, with no tunnelling, diffusion or count of equivalent paths. Where two fragments meet, a constant is per site, and is to be multiplied by both coverages. The adsorbate's atoms vibrate harmonically on a rigid slab, with imaginary modes and those under 50 cm⁻¹ raised to that, which understates the entropy of what is loosely bound.", "°C": [200, 300, 400], "forward": {"rev-vdW-DF2_zero_point_change_to_the_top_eV": -0.02, "rev-vdW-DF2_prefactor_over_the_top_at_300_°C_per_s": "8.5e+12", "log10_rate_constant_per_s": {"rev-vdW-DF2": [8.5, 9.3, 9.8], "r²SCAN+rVV10": [8.0, 8.9, 9.5], "optB88-vdW": [8.4, 9.3, 9.8], "RPBE": [10.5, 11.0, 11.3], "range": [2.5, 2.1, 1.8], "range_without_RPBE": [0.5, 0.4, 0.3]}}, "backward": {"rev-vdW-DF2_zero_point_change_to_the_top_eV": 0.04, "rev-vdW-DF2_prefactor_over_the_top_at_300_°C_per_s": "4.7e+10", "log10_rate_constant_per_s": {"rev-vdW-DF2": [0.7, 2.4, 3.6], "r²SCAN+rVV10": [0.9, 2.5, 3.7], "optB88-vdW": [0.6, 2.3, 3.5], "RPBE": [-3.3, -0.9, 0.8], "range": [4.2, 3.4, 2.9], "range_without_RPBE": [0.3, 0.2, 0.2]}}, "from_the_gas": {"about": "Of an ideal gas that is trapped at every collision, and then either leaves or takes this step, on 15 sites a nm².", "collisions_per_site_and_s_at_10_Pa": [4300.0, 3900.0, 3600.0], "log10_chance_per_collision": {"rev-vdW-DF2": [0.0, 0.0, 0.0], "r²SCAN+rVV10": [0.0, 0.0, 0.0], "optB88-vdW": [0.0, 0.0, 0.0], "RPBE": [-16.3, -15.3, -14.5], "range": [16.3, 15.3, 14.5], "range_without_RPBE": [0.0, 0.0, 0.0]}}}, "in_rev-vdW-DF2": {"apart": {"Hf(N(CH3)2)4*": "Hf to 3 Hf and 2 Si; N to 1 Hf (×3); C to 1 Hf; H to 1 Hf", "Hf(N(CH3)2)3*": "Hf to 3 Hf and 2 Si; N to 1 Hf (×2)", "N(CH3)2*": "N to 1 Hf"}, "along_the_path": {"before": {"parting_Hf1–N24_Å": 2.33, "bonded": "Hf to 3 Hf and 2 Si; N to 1 Hf (×3); C to 1 Hf"}, "top": {"eV_against_the_top_on_the_structures_mesh": 0.0, "parting_Hf1–N24_Å": 3.17, "bonded": "Hf to 3 Hf and 2 Si; N to 1 Hf (×3)"}, "after": {"eV_against_the_top_on_the_structures_mesh": -0.2, "parting_Hf1–N24_Å": 4.32, "bonded": "Hf to 2 Hf and 2 Si; N to 1 Hf (×2)"}}, "at_the_top": {"bonds_to_the_slab_Å": {"Hf1–Si(s)": [2.83, 2.83], "Hf1–Hf(s)": [3.35, 3.45, 3.68], "N15–Hf(s)": [2.65], "N24–Hf(s)": [2.14], "N33–Hf(s)": [2.3]}, "own_bonds_Å": {"Hf1–N6": 2.08, "C2–N6": 1.45, "N6–C7": 1.46, "Hf1–N15": 2.16, "C11–N15": 1.47, "N15–C16": 1.48, "C20–N24": 1.48, "N24–C25": 1.47, "Hf1–N33": 2.22, "C29–N33": 1.48, "Hf1–C34": 2.84, "N33–C34": 1.48}, "bader_charge_e": -0.38, "bader_charges_e": {"Hf1": 2.07, "C2": 0.35, "N6": -1.16, "C7": 0.33, "C11": 0.3, "N15": -1.17, "C16": 0.25, "C20": 0.3, "N24": -1.16, "C25": 0.31, "C29": 0.29, "N33": -1.21, "C34": 0.25}, "work_function_eV": {"clean": 4.4, "with_it": 3.69}, "d_band_centre_of_the_bonded_atoms_when_clean_eV": 1.4, "largest_move_of_a_slab_atom_Å": 0.3, "wavenumbers_cm-1": "64i 48 59 69 83 90 91 101 120 126 144 153 160 173 183 192 197 232 236 236 245 251 261 273 278 285 297 307 309 324 341 354 401 406 429 476 491 516 524 872 887 899 939 989 1007 1009 1037 1049 1054 1064 1064 1067 1076 1081 1092 1107 1110 1114 1118 1180 1187 1188 1224 1341 1374 1375 1380 1389 1395 1402 1402 1405 1411 1416 1417 1422 1427 1431 1435 1436 1440 1442 1445 1450 1454 1459 1470 2783 2824 2827 2835 2851 2857 2860 2865 2879 2881 2891 2908 2909 2911 2926 2929 2938 2970 2975 3003 3006 3043 3058 3079"}}, "notes": ["Whatever has over nine atoms other than H is in a wider cell than the rest. Each energy is taken against its own cell's clean slab.", "In RPBE the reactant lies above the free molecule at this structure, so that method's rates here mean little."], "run_times": ["a search for a fragment's poses with the learned potential PET-MAD (133 atoms): 2,326 s on 16 vCPUs (AMD EPYC).", "a search for a step's saddles with the learned potential PET-MAD (133 atoms): 1,912 s on 16 vCPUs (AMD EPYC).", "rev-vdW-DF2 search for a saddle and its ends in our DFT code, with the learned potential PET-MAD choosing the steps, 2 runs (133 atoms): 2,583 to 6,501 s each on 16 vCPUs (AMD EPYC, Intel Xeon).", "rev-vdW-DF2 relaxation of a slab in our DFT code (96 atoms): 89 s on 16 vCPUs (AMD EPYC).", "rev-vdW-DF2 single point on a slab in our DFT code, with a search for lower electronic states, 3 runs (96 to 133 atoms): 130 to 369 s each on 16 vCPUs (AMD EPYC, Intel Xeon).", "r²SCAN+rVV10 single point on a slab in our DFT code, with a search for lower electronic states, 2 runs (96 to 133 atoms): 327 to 513 s each on 16 vCPUs (Intel Xeon).", "optB88-vdW single point on a slab in our DFT code, with a search for lower electronic states, 2 runs (96 to 133 atoms): 112 to 138 s each on 16 vCPUs (AMD EPYC, Intel Xeon).", "RPBE single point on a slab in our DFT code, with a search for lower electronic states, 2 runs (96 to 133 atoms): 66 to 103 s each on 16 vCPUs (AMD EPYC).", "searches for saddles and their ends with a learned potential, and not DFT (133 atoms): 39 s on one shared H100.", "rev-vdW-DF2 force constants of an adsorbate by finite differences in our DFT code, 7 runs (133 atoms): 1,358 to 3,705 s each on 16 vCPUs (AMD EPYC, Intel Xeon)."]}